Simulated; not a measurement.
{"formula": "KGaCl4", "space_group": "Pnna", "property": "refractive index and optical absorption", "method": {"name": "r²SCAN+rVV10 by independent particles, moved to HSE06's gap, without excitons, local fields, phonons or spin–orbit coupling", "program": "dft", "known_error": "In our tests on 54 crystals with direct gaps over 1.2 eV, it missed the refractive index measured below the gap by 3% on average, while Abbe numbers were about a quarter too high, and absorption near the edge was often only half the measured."}, "notes": ["The onsets rest on HSE06's gap, which is too narrow in such halides, and leave out excitons, which lower a real edge and so take back part of that error. In our tests on five, that gap lay from 1.5 eV under the measured edge of absorption to 0.3 above it.", "The remaining notes are on the crystal's structure and ground state.", "The gap of a halide in r²SCAN+rVV10 is typically 25 to 35% too narrow, by our tests."], "caution": "The crystal's structure or ground state is in some doubt; see the notes after the results.", "structure": {"cell": {"a": 7.262, "b": 9.621, "c": 9.531}, "sites": [["K", "4d", 0.1804, 0.25, 0.25], ["Ga", "4c", 0.25, 0, 0.6832], ["Cl", "8e", 0.0121, 0.0454, 0.8164], ["Cl", "8e", 0.1663, 0.6768, 0.9459]], "relaxed_in": "r²SCAN+rVV10", "starting_structure": "a measured one from the Crystallography Open Database"}, "values": {"refractive_index_at_long_wavelengths": 1.65, "electronic_permittivity": 2.73, "refractive_index_at_589_nm": 1.67, "refractive_index_at_589_nm_by_polarisation": {"along a": 1.68, "along b": 1.67, "along c": 1.67}, "birefringence_at_long_wavelengths": 0.008, "birefringence_at_589_nm": 0.009, "abbe_number": 47, "onset_of_direct_absorption_at_1_per_μm_eV": 6.13, "onset_above_band_gap_eV": 0.17, "onset_of_direct_absorption_at_10_per_μm_eV": 6.61, "direct_absorption_at_589_nm_per_μm": 0, "efficiency_of_an_ideal_solar_cell_0.5_μm_thick_by_direct_absorption_percent": 0.0}, "ground_state": {"method": "r²SCAN+rVV10", "program": "dft", "energy_above_hull_meV_per_atom": 0, "magnetic_order": "none"}, "notes_on_the_results": {"notes": ["Every transition is moved up by 0.93 eV, which makes the least direct gap 5.95 eV, as in HSE06. That is also its band gap.", "The transition across r²SCAN+rVV10's least direct gap, at Γ, is weak: its Kane energy 2|p|²/m is 0.22 eV, as a mean over polarisations (0.00 along a, 0.65 along b and 0.00 along c). The first transition at that point whose mean Kane energy is 1 eV or more lies 0.17 eV higher.", "The polarisations' onsets lie close together: their spread, from where one reaches 1 per μm to where all do, is 0.05 eV.", "Up to 13 eV, the mean ε₂, smoothed, has peaks of 1.5 at 7.4 eV, 4.9 at 9.2 eV and 4.0 at 11.4 eV.", "The remaining notes are on the crystal's structure and ground state.", "Its volume ends 5% smaller than in the measured structure from which it began, which is beyond the usual error.", "The crystal's relaxation began in space group P2_1/c with 24 atoms in the primitive cell, and ended within 0.03 Å of the higher symmetry of space group Pnna."]}, "run_times": {"this_property": ["HSE06 single point with band energies (24 atoms, 12 k-points, bands at 6 k-points): 35 s on 32 vCPUs (AMD EPYC).", "r²SCAN+rVV10 single point with independent-particle optics, 2 runs (24 atoms, 24 k-points): 30 s (1 k-point for the optics, 66 empty bands) and 6.7 min (118 empty bands) on 16 vCPUs (AMD EPYC).", "Together these used 2.2 vCPU-hours."]}}